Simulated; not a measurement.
{"formula": "La(CN2)F", "space_group": "P2_1/m", "property": "lattice thermal conductivity", "of": {"temperature_K": 300}, "method": {"name": "the phonons' Boltzmann equation with three-phonon, four-phonon and isotope scattering, and wave-like tunnelling between branches, on forces from r²SCAN", "program": "The DFT code, phono3py 4.13 and FourPhonon 1.3, with our own scripts for the force constants", "known_error": "In our test of r²SCAN near 300 K on 44 crystals that are bonded in three dimensions, it lay typically 13% above single crystals' measured values and 50% above polycrystals', and one in ten was off by a factor of 2."}, "notes": ["The crystal is taken as perfectly ordered, and any mixing of its elements on one kind of site, as in a solid solution, would usually lower the conductivity, and greatly if their masses differ widely.", "The conductivity is a mean over directions, for the perfect lattice as it is at 0 K, whether or not that survives to this temperature.", "The force constants were fitted to the forces in 142 randomly displaced supercells, with Born charges found by perturbation theory with r²SCAN.", "The strongest bonds set the cubic forces' share, which says little of a loosely held atom.", "The carriers' medians are weighted by the heat that each mode carries, and that of the free path needn't be the product of the other two. These medians follow whichever modes still carry the heat, so more scattering can raise them.", "Branches are counted from the lowest at each wavevector.", "The phonons' mesh has 1,053 wavevectors, and a listed mode's share of the heat is that of all its equivalent wavevectors together. The modes nearest Γ also stand for the longer waves that the mesh misses, so their shares, and those of the lowest frequencies, depend on the mesh.", "Tunnelling between branches is in the conductivity, and is left out of the shares of the heat and of the medians.", "Wavevectors q are in the reciprocal axes of the conventional cell.", "The remaining notes are on the crystal's structure and ground state.", "The gap in r²SCAN is typically 20 to 30% too narrow, by our tests."], "values": {"conductivity_W_per_m_K": 3.2, "conductivity_by_axis_W_per_m_K": {"a": 3.1, "b": 3.4, "c": 3.5}, "principal_conductivities_W_per_m_K": [2.2, 3.4, 4.0], "isotopically_pure_conductivity_W_per_m_K": 3.2, "conductivity_in_100_nm_grains_W_per_m_K": 2.4, "conductivity_by_axis_within_one_100_nm_grain_W_per_m_K": {"a": 2.4, "b": 2.8, "c": 2.4}, "frequency_below_which_heat_is_carried_in_100_nm_grains_cm-1": {"50%": 68, "90%": 232}, "percent_of_heat_by_the_lowest_three_branches_in_100_nm_grains": 69, "lattice_thermal_diffusivity_mm2_per_s": 1.4, "isochoric_heat_capacity_MJ_per_m3_K": 2.22, "heat_carriers": {"median_free_path_nm": 18, "median_speed_km_per_s": 2.8, "median_lifetime_ps": 5.9, "percent_of_heat_capacity_that_carries_half_the_heat": 0.9}, "frequency_below_which_heat_is_carried_cm-1": {"50%": 55, "90%": 193}, "percent_of_heat_by_frequency_cm-1": {"0 to 50": 45, "50 to 100": 31, "100 to 150": 11, "150 to 200": 4, "200 to 250": 3, "250 to 300": 2, "over 300": 4}, "percent_of_heat_by_branch": {"1": 26, "2": 27, "3": 23, "4": 4, "5": 4, "6": 2, "7 to 30": 13}, "modes_that_carry_the_most_heat": [{"branch": 3, "at": "q = (0, 0, 1/9)", "equivalent_wavevectors": 2, "frequency_cm-1": 31, "speed_km_per_s": 5.4, "lifetime_ps": 40, "percent_of_heat": 3.8}, {"branch": 2, "at": "q = (0, 0, 1/9)", "equivalent_wavevectors": 2, "frequency_cm-1": 18, "speed_km_per_s": 3.7, "lifetime_ps": 68, "percent_of_heat": 3.0}, {"branch": 3, "at": "q = (1/9, 0, 0)", "equivalent_wavevectors": 2, "frequency_cm-1": 38, "speed_km_per_s": 6.3, "lifetime_ps": 17, "percent_of_heat": 2.6}, {"branch": 2, "at": "q = (0, 1/13, 1/9)", "equivalent_wavevectors": 4, "frequency_cm-1": 29, "speed_km_per_s": 3.7, "lifetime_ps": 31, "percent_of_heat": 2.6}, {"branch": 3, "at": "q = (0, 1/13, 0)", "equivalent_wavevectors": 2, "frequency_cm-1": 36, "speed_km_per_s": 5.4, "lifetime_ps": 17, "percent_of_heat": 1.8}, {"branch": 3, "at": "q = (0, 1/13, 1/9)", "equivalent_wavevectors": 4, "frequency_cm-1": 47, "speed_km_per_s": 5.2, "lifetime_ps": 10, "percent_of_heat": 1.7}, {"branch": 1, "at": "q = (1/9, 0, −1/9)", "equivalent_wavevectors": 2, "frequency_cm-1": 19, "speed_km_per_s": 2.8, "lifetime_ps": 54, "percent_of_heat": 1.6}, {"branch": 1, "at": "q = (1/9, 0, 0)", "equivalent_wavevectors": 2, "frequency_cm-1": 20, "speed_km_per_s": 3.5, "lifetime_ps": 31, "percent_of_heat": 1.5}], "heat_capacity_weighted_anharmonic_linewidth_percent_of_frequency": 3.3, "cubic_forces_at_classical_thermal_displacements_percent_of_harmonic": 15, "four_phonon_percent_of_heat_carrying_phonons_scattering": 13, "tunnelling_percent_of_conductivity": 9}, "structure": {"cell": {"a": 5.4, "b": 3.984, "c": 6.476, "beta": 104.59}, "sites": [["La", "2e", 0.1846, 0.25, 0.2976], ["C", "2e", 0.3377, 0.25, 0.8173], ["N", "2e", 0.1526, 0.25, 0.8951], ["N", "2e", 0.5126, 0.25, 0.7278], ["F", "2e", 0.84, 0.25, 0.4739]], "relaxed_in": "r²SCAN", "starting_structure": "a calculated one from the Alexandria database"}, "ground_state": {"method": "r²SCAN", "program": "dft", "energy_above_hull_meV_per_atom": 0, "magnetic_order": "none"}, "notes_on_the_results": {"notes": ["The direction of the lowest principal value lies 31° from the normal to b and c.", "The conductivity would be 15% higher without four-phonon scattering, and unchanged in the relaxation-time approximation.", "Our own correction for the longest sound waves, which phono3py's mesh samples poorly, gives 13% of the conductivity.", "The grains' walls are taken to scatter every phonon. The conductivity in grains includes 0.30 W/(m K) of tunnelling, which was calculated again with the walls' scattering added to the modes' widths. The values by axis within one grain include tunnelling.", "Tunnelling isn't calculated again for the mean values without four-phonon scattering and with one isotope of each element, but is held at 0.30 W/(m K).", "By the fitted force constants, the lowest optical mode at Γ is 104 cm⁻¹, moving the atoms mostly along b, with 97% of its kinetic energy on La; and the lowest mode of the waves that double the cell, at q = (0, 0, 1/2), is 57 cm⁻¹, moving the atoms mostly along b, with 83% of its kinetic energy on La. A mode can be low because its atoms are heavy, so these shares needn't show which atom is held most loosely.", "A separate calculation of its harmonic spectrum, by frozen waves, found no imaginary mode at its own wavevectors."]}, "run_times": {"this_property": ["Drawing of randomly displaced supercells: 1 s on 4 vCPUs (Intel Xeon).", "r²SCAN single point, 144 runs: from 9 s (30 atoms, 2×2×2 k-mesh) to 26 s (50 atoms, 2×2×2 k-mesh) on 4 vCPUs (AMD EPYC), summing to 40 min.", "r²SCAN single point, 2 runs (50 atoms, 12 k-points): 10 to 11 s each on 16 vCPUs (AMD EPYC).", "r²SCAN DFPT permittivity and Born charges with their ground state (10 atoms, 72 k-points, further k-points of its own for the field's response): 11 s on 16 vCPUs (AMD EPYC).", "phono3py and FourPhonon, phonon Boltzmann transport with three-phonon scattering and randomly sampled four-phonon processes, after a fit of force constants to given forces (10 atoms, 1,053 three-phonon q-points): 4.8 min on 16 vCPUs (AMD EPYC).", "Together these used 4.1 vCPU-hours."]}}